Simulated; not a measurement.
{"formula": "Cu2CdGeTeSe3", "space_group": "Cm", "property": "point defect", "of": {"defect": "interstitial H"}, "method": {"name": "HSE06 supercell at one k-point, with the atoms held where r²SCAN+rVV10 left them after a search in PBEsol, and corrected for its size", "program": "VASP 6.6.1, with our DFT code for the band gap and the permittivities, our DFT code for the step to the valence-band top, and pydefect 0.10.1 for the correction", "known_error": "Hydrogen's levels were 0.09 eV from measured ones on average in eight semiconductors. Any check of this hybrid's levels against measurement, here or in the notes, used r²SCAN's step from the supercell's highest filled level to the valence-band top. None was repeated with the hybrid's own step, which is used here. That step is calculated in our DFT code, and is taken to be the same in VASP."}, "notes": ["Only its likeliest places were calculated, so a lower one may have been missed. Only the nearest neighbours are listed, so longer bonds may be left out.", "The remaining notes are on the crystal's structure and ground state.", "The ground state's two gaps alone don't show whether spin–orbit coupling has inverted the bands.", "r²SCAN+rVV10 puts Cu's and Ag's filled d levels too high, so such a compound's gap is typically 0.6 to 1.1 eV too narrow, and can close."], "caution": "Some of these results are doubtful; see the notes after them.", "structure": {"cell": {"a": 8.29, "b": 8.259, "c": 6.937, "beta": 125.91}, "sites": [["Cu", "4b", 0, 0.2365, 0], ["Cd", "2a", 0.4921, 0, 0.4749], ["Ge", "2a", 0.978, 0, 0.4824], ["Te", "2a", 0.3632, 0, 0.7678], ["Se", "2a", 0.8868, 0, 0.7536], ["Se", "4b", 0.3545, 0.2704, 0.2157]], "relaxed_in": "r²SCAN+rVV10", "starting_structure": "a calculated one from the Open Quantum Materials Database"}, "values": {"host_band_gap_eV": 0.8, "stable_charges": [1, -1], "transition_levels": [{"charges": "+1/-1", "above_valence_band_eV": 0.63, "below_conduction_band_eV": 0.17}]}, "ground_state": {"method": "r²SCAN+rVV10", "program": "our DFT code", "energy_above_hull_meV_per_atom": 17, "magnetic_order": "none"}, "notes_on_the_results": {"notes": ["Charges from +1 to −1 were calculated, in a supercell of 48 atoms whose images lie 10.8 Å apart. There, at one mean-value k-point, away from Γ, VASP relaxed 14 defect structures with PBEsol, and then, with r²SCAN+rVV10, the best at each charge that the defect held. A relaxation stops, often at its first step in the second functional, once it is predicted to gain under 4 meV more in the first or 8 meV in the second, and that gain is counted. One that runs out of steps may have up to 50 meV left. The size correction (after Kumagai and Oba) uses a static permittivity of 12.7 to 13.5 by axis, from our DFT code's perturbation theory with r²SCAN. That functional gives this crystal a direct gap of only 0.16 eV, so the permittivity is a rough one, from a coarse k-mesh that avoids the points of high symmetry.", "VASP then ran HSE06 on three of the defect's structures and on the perfect cell, with the atoms held. Those are the states that were stable in r²SCAN or might become so, and the hybrid hasn't tested any other charge. The valence-band top is the perfect cell's highest level, moved by HSE06's own step from its k-point to the true top, and the gap of 0.8 eV is HSE06's by our DFT code. These values leave out spin–orbit coupling, which narrows the ground state's gap by 0.07 eV. The step from the perfect cell's highest filled level to the valence-band top is 0.14 eV, by two HSE06 runs in our DFT code on r²SCAN+rVV10's structures: the perfect supercell at its one k-point, and the crystal's own cell on a k-mesh. Having only one k-point shifts that level, usually downwards through the exact exchange, and counting the step from it cancels that error.", "As the Fermi level rises through the gap, the defect's charge goes from +1 to −1. (+1/−1) lies 0.63 eV above the valence-band top and 0.17 eV below the conduction-band bottom. It takes more than one electron at once (negative U), and there the charge 0 lies 0.17 eV higher by a hydrogen-like estimate.", "Counting from the valence-band top, the study from r²SCAN+rVV10's energies, in the same gap, has (+1/−1) at 0.58 eV.", "At a charge of +1, it has 1 Se at 1.57 Å and 1 Cu at 1.84 Å. At a charge of −1, it has 1 Ge at 1.61 Å.", "At a charge of +1, HSE06 leaves a force of 0.9 eV/Å, net of any in the perfect cell, on an atom, so that state might gain up to some tenths of an eV by relaxing."]}, "run_times": {"this_property": ["Our DFT code, r²SCAN single point, 2 runs (8 atoms): 12 s (60 k-points) and 26 s (200 k-points) on 4 vCPUs (AMD EPYC).", "Our DFT code, r²SCAN single point with band energies (8 atoms, 128 k-points, bands at 172 k-points): 19 s on 16 vCPUs (AMD EPYC).", "Our DFT code, r²SCAN single point with band energies (8 atoms, 128 k-points, bands at 15 k-points): 20 s on 4 vCPUs (AMD EPYC).", "Our DFT code, HSE06 single point with band energies, 2 runs (8 atoms, 75 k-points): 2.6 min (bands at 5 k-points) and 2.8 min (bands at 3 k-points) on 16 vCPUs (AMD EPYC).", "Our DFT code, HSE06 single point (8 atoms, 75 k-points): 73 s on 16 vCPUs (AMD EPYC).", "Our DFT code, r²SCAN single point with band energies (8 atoms, 100 k-points, bands at 4 k-points): 16 s on 4 vCPUs (AMD EPYC).", "Our DFT code, r²SCAN DFPT permittivity and Born charges with their ground state (8 atoms, 45 k-points): 3.2 min on 16 vCPUs (AMD EPYC).", "Our DFT code, r²SCAN DFPT Γ-point phonons with their ground state (8 atoms, 45 k-points): 16 min on 16 vCPUs (AMD EPYC).", "pydefect, finite-size charge corrections, 16 runs: 2 to 4 s each on 4 vCPUs (AMD EPYC), summing to 36 s.", "Our DFT code, HSE06 single point of the perfect supercell for the step to the valence-band top (48 atoms, 1 k-point): 2.0 min on 16 vCPUs (Intel Xeon).", "Our DFT code, HSE06 single point with band edges for the step to the valence-band top (8 atoms, 125 k-points): 2.9 min on 16 vCPUs (Intel Xeon).", "Its runs, timed or not, include those on the perfect crystal, and the semilocal search for the defect's structures."]}}